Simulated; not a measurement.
{"formula": "NaTlOsF6", "space_group": "P312", "property": "Bader charges", "method": {"name": "r²SCAN, with Bader's analysis of the density", "program": "our DFT code", "known_error": "In our tests on over 100 crystals, our DFT code's and VASP's mean charges of an element differed by 0.01 e in the median, and by about 0.3 e at most, in perchlorates, where our DFT code's match a calculation with all the electrons."}, "notes": ["A Bader charge is not an oxidation state: in a salt it's usually smaller, and in an alloy it also counts how the atoms share the space.", "Our own script averages the atoms' charges, and gives any maximum of the density on a bond between two like atoms of a non-metal or metalloid to those atoms.", "The values leave out spin–orbit coupling.", "The remaining notes are on the crystal's structure and ground state.", "The magnetic orders were compared without spin–orbit coupling, which is strong on Os, and can change which is lowest.", "r²SCAN can choose the wrong magnetic order, or give one to a crystal that really has none."], "caution": "The crystal's structure or ground state is in some doubt; see the notes after the results.", "values": {"mean_charges_e": {"Na": 0.91, "Tl": 0.94, "Os": 2.33, "F": -0.7}, "mean_basin_volumes_Å3": {"Na": 8.4, "Tl": 32.4, "Os": 12.3, "F": 16.8}}, "structure": {"cell": {"a": 5.754, "c": 5.74}, "sites": [["Na", "1a", 0, 0, 0], ["Tl", "1d", "1/3", "2/3", 0.5], ["Os", "1e", "2/3", "1/3", 0], ["F", "6l", 0.3775, 0.0566, 0.8118]], "relaxed_in": "r²SCAN", "starting_structure": "a calculated one from the Alexandria database"}, "ground_state": {"method": "r²SCAN", "program": "our DFT code", "energy_above_hull_meV_per_atom": 47, "magnetic_order": "ferromagnetic", "kind_of_order_is_decided_in_this_method": false}, "notes_on_the_results": {"notes": ["The basins leave out 7% of the cell, where the density is under 0.001 electrons per bohr³.", "The remaining notes are on the crystal's structure and ground state.", "The magnetic order is undecided, since the lowest states are too close to rank with confidence.", "The gap depends on the order: in r²SCAN and on the same k-points, another state, with opposed spins and no net moment, has a gap that is 0.07 eV wider.", "A distortion to a lower symmetry strains the crystal by up to 1.2% and shifts atoms by up to 0.08 Å, which is averaged out in the structure that is given.", "Without a U, the gap in r²SCAN of a compound with moments on an open d shell can be several times too narrow."]}, "run_times": {"this_property": ["Our DFT code, r²SCAN single point with Bader charges (9 atoms, 240 k-points, spin-polarised): 27 s on 16 vCPUs (Intel Xeon)."]}}